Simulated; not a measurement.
{"formula": "BeCdSn2As4", "space_group": "I-4", "property": "point defect", "of": {"defect": "Sn on Cd's site"}, "method": {"name": "r²SCAN+rVV10 supercell at one k-point, searched from several starting structures in PBEsol, corrected for its size, and set against HSE06's band edges", "program": "VASP 6.6.1, with our DFT code for the band edges and the permittivity, and pydefect 0.10.1 for the correction"}, "notes": ["Only the nearest neighbours are listed, so longer bonds may be left out.", "The remaining notes are on the crystal's structure and ground state.", "With spin–orbit coupling a gap in r²SCAN+rVV10 is usually too narrow, so it needn't be nearer the real one than the gap without."], "caution": "Some of these results are doubtful; see the notes after them.", "structure": {"cell": {"a": 5.817, "c": 11.733}, "sites": [["Be", "2a", 0, 0, 0], ["Cd", "2c", 0, 0.5, 0.25], ["Sn", "2b", 0, 0, 0.5], ["Sn", "2d", 0, 0.5, 0.75], ["As", "8g", 0.2238, 0.2248, 0.8854]], "relaxed_in": "r²SCAN+rVV10", "starting_structure": "a calculated one from the Open Quantum Materials Database"}, "values": {"host_band_gap_eV": 0.83, "stable_charges": [2, 1, 0], "further_charges_may_be_stable": true, "transition_levels": [{"charges": "+2/+1", "above_valence_band_eV": 0.81, "below_conduction_band_eV": 0.02, "kind": "shallow donor"}, {"charges": "+1/0", "above_valence_band_eV": 0.83, "below_conduction_band_eV": 0.01, "kind": "shallow donor"}], "formation_energy_with_fermi_level_at_valence_band_top_eV": {"+2": -0.34, "+1": 0.48, "0": 1.31}, "formation_energy_with_fermi_level_in_mid_gap_eV": 0.5, "growth_for_these_energies": {"favours_the_defect": "most", "chemical_potentials_from_elements_at_0_K_eV": {"Sn": 0.0, "Cd": -0.36}, "in_equilibrium_with": ["the phases into which the crystal would decompose, in its place", "solid CdSnAs₂ from the Materials Project", "solid SnAs from the Materials Project"]}, "opposite_growth": {"chemical_potentials_from_elements_at_0_K_eV": {"Sn": -0.31, "Cd": -0.17}, "in_equilibrium_with": ["the phases into which the crystal would decompose, in its place", "solid BeSnAs₂ from the Materials Project", "solid CdSnAs₂ from the Materials Project", "solid BeAs₂ (structure by analogy)", "solid Cd₃As₂ from the Materials Project"], "adds_to_formation_energy_eV": 0.5}}, "ground_state": {"method": "r²SCAN+rVV10", "program": "our DFT code", "energy_above_hull_meV_per_atom": 22, "magnetic_order": "none"}, "notes_on_the_results": {"notes": ["Charges from +2 to 0 were calculated, in a supercell of 48 atoms whose images lie 10.9 Å apart. There, at one mean-value k-point, away from Γ, VASP relaxed ten defect structures with PBEsol, and then, with r²SCAN+rVV10, the best at each charge that the defect held. A relaxation stops, often at its first step in the second functional, once it is predicted to gain under 4 meV more in the first or 8 meV in the second, and that gain is counted. One that runs out of steps may have up to 50 meV left. The size correction (after Kumagai and Oba) uses a static permittivity of 13.9 to 14.1 by axis, from our DFT code's perturbation theory with r²SCAN. That functional gives this crystal a direct gap of only 0.51 eV, so the permittivity is a rough one, from a coarse k-mesh that avoids the points of high symmetry.", "Aligned by the mean electrostatic potential, HSE06's valence-band top lies 0.17 eV below r²SCAN+rVV10's, and its conduction-band bottom 0.19 eV above r²SCAN+rVV10's, whose gap is 0.48 eV with the supercell's settings. These values leave out spin–orbit coupling, which narrows the ground state's gap by 0.10 eV. Unless it is said below, a deep level stays put while those edges move, so its depth changes by that edge's shift.", "The level (+2/+1) is shallow: no deeper state of its electron was found by a search that began in PBEsol, and a hydrogen-like model with a calculated band mass of 0.084 free-electron masses binds it by roughly 0.023 eV. The level (+1/0) is shallow: no deeper state of its electron was found by a search that began in PBEsol, and a hydrogen-like model with a calculated band mass of 0.084 free-electron masses binds it by under 0.01 eV.", "At a charge of +2, it has 4 As at 2.62 Å, where Cd had 4 As at 2.61 Å.", "These energies put the crystal 22 meV per atom above its competing phases of other formulas, which is within the functional's error, so it is taken as level with them, which narrows the chemical potentials' range or fixes them.", "No run was made at a negative charge, since the search stops where PBEsol shows no level of the defect's own for more electrons, so such a state isn't ruled out.", "With the Fermi level less than 0.17 eV above the valence-band top its energy is below zero, so it would form until it had pushed the Fermi level back.", "The remaining notes are on the crystal's structure and ground state.", "In r²SCAN+rVV10, a gap as narrow as this crystal's is often half the real one, or less."], "on_the_method": {"known_error": "This sort of defect wasn't checked systematically, but donors' levels deeper than 0.1 eV were 0.4 eV from measured ones on average, and anion vacancies' 0.6 eV; formation energies were 0.5 eV off for Schottky and Frenkel pairs, nearly all in halides, and a like calculation of neutral oxygen vacancies was 0.8 eV off."}}, "run_times": {"this_property": ["Our DFT code, r²SCAN single point, 2 runs (8 atoms): 9 s (4×4×4 k-mesh) and 15 s (200 k-points) on 4 vCPUs (AMD EPYC).", "Our DFT code, r²SCAN single point with band energies, 2 runs (8 atoms, 128 k-points): 10 s (bands at 3 k-points) and 24 s (bands at 97 k-points) on 4 vCPUs (AMD EPYC).", "Our DFT code, HSE06 single point with band energies (8 atoms, 75 k-points, bands at 1 k-point): 44 s on 16 vCPUs (AMD EPYC).", "Our DFT code, r²SCAN single point with band energies (8 atoms, 5×5×5 k-mesh, bands at 4 k-points): 15 s on 4 vCPUs (AMD EPYC).", "Our DFT code, r²SCAN DFPT permittivity and Born charges with their ground state (8 atoms, 4×4×4 k-mesh): 3.2 min on 16 vCPUs (AMD EPYC).", "Our DFT code, r²SCAN DFPT Γ-point phonons with their ground state (8 atoms, 4×4×4 k-mesh): 11 min on 16 vCPUs (AMD EPYC).", "pydefect, finite-size charge corrections, 7 runs: 2 to 3 s each on 4 vCPUs (AMD EPYC), summing to 15 s.", "Its runs, timed or not, include those on the perfect crystal, and any on an element, but not those behind its hull of competing phases."]}}